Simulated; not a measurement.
{"series": "MgBr₂ on one layer, parallel, on a common lattice", "what_changes": "the lower layer", "about": "These values are gathered from the members' own records, and the series may have further members that aren't given here. A pair of members is compared in the methods that have both. The methods disagree on it if two put it in opposite orders, each by more than any stated margin, and it's otherwise too close to tell if one is within that margin. Signs are counted likewise. A percentage is null where the mean size is within the margin. Agreement between methods doesn't show that they're right.", "quantities": [{"quantity": "the size of the change in the potential's step between the two hollow stackings, in mV", "methods_and_checks": ["Plane-wave PAW DFT in VASP, for free-standing layers with static nuclei, each in its method's own structure. Any values in HSE06 or the RPA are instead single points on the r²SCAN+rVV10 structures. Each layer's type of structure is assumed, and it may never have been made in that form. r²SCAN+rVV10's steps are 10% off measured ones in bilayers and 20% in thicker stacks, for BN and dichalcogenides. It puts MoS₂'s above those of WS₂, MoSe₂ and WSe₂, where the one study of all four puts it lowest. Barriers, binding energies and gaps weren't checked against measurements, and the one wall's width that was is 51% too large. "], "members": [{"member": "GaSe", "r²SCAN+rVV10": 5.8, "LDA": 20.5, "HSE06-D3(BJ)": 5.0}, {"member": "HfSe₂", "r²SCAN+rVV10": 42.7, "LDA": 76.8, "HSE06-D3(BJ)": 35.5}, {"member": "SnSe₂", "r²SCAN+rVV10": 20.7, "LDA": 34.9, "HSE06-D3(BJ)": 17.5}, {"member": "ZrSe₂", "r²SCAN+rVV10": 50.0, "LDA": 87.2, "HSE06-D3(BJ)": 41.4}], "agreement": {"margin": 1.0, "all methods": {"on_each_member's_sign": {"agree": 4, "disagree": 0}, "on_each_pair's_order": {"agree": 6, "disagree": 0}}, "LDA against r²SCAN+rVV10": {"on_each_member's_sign": {"agree": 4, "disagree": 0}, "on_each_pair's_order": {"agree": 6, "disagree": 0}, "mean_difference": 25.0, "mean_absolute_difference_as_percent_of_the_mean_size": 84.1, "mean_absolute_difference_in_changes_between_members_as_percent_of_their_mean_size": 57.2}, "HSE06-D3(BJ) against r²SCAN+rVV10": {"on_each_member's_sign": {"agree": 4, "disagree": 0}, "on_each_pair's_order": {"agree": 6, "disagree": 0}, "mean_difference": -4.95, "mean_absolute_difference_as_percent_of_the_mean_size": 16.6, "mean_absolute_difference_in_changes_between_members_as_percent_of_their_mean_size": 17.7}}}, {"quantity": "the barrier to sliding out of the lower hollow, in meV per cell"}, {"quantity": "the binding energy, in meV/Å²"}, {"quantity": "the spacing in the lower hollow, in Å", "methods_and_checks": ["Plane-wave PAW DFT in VASP, for free-standing layers with static nuclei, each in its method's own structure. Any values in HSE06 or the RPA are instead single points on the r²SCAN+rVV10 structures. Each layer's type of structure is assumed, and it may never have been made in that form. r²SCAN+rVV10's steps are 10% off measured ones in bilayers and 20% in thicker stacks, for BN and dichalcogenides. It puts MoS₂'s above those of WS₂, MoSe₂ and WSe₂, where the one study of all four puts it lowest. Barriers, binding energies and gaps weren't checked against measurements, and the one wall's width that was is 51% too large. "], "members": [{"member": "GaSe", "r²SCAN+rVV10": 3.331, "LDA": 3.165}, {"member": "HfSe₂", "r²SCAN+rVV10": 3.244, "LDA": 3.044}, {"member": "MgBr₂", "r²SCAN+rVV10": 3.295, "LDA": 3.13}, {"member": "SnSe₂", "r²SCAN+rVV10": 3.277, "LDA": 3.083}, {"member": "ZrSe₂", "r²SCAN+rVV10": 3.215, "LDA": 3.016}], "agreement": {"margin": 0.005, "all methods": {"on_each_member's_sign": {"agree": 5, "disagree": 0}, "on_each_pair's_order": {"agree": 10, "disagree": 0}}, "LDA against r²SCAN+rVV10": {"on_each_member's_sign": {"agree": 5, "disagree": 0}, "on_each_pair's_order": {"agree": 10, "disagree": 0}, "mean_difference": -0.185, "mean_absolute_difference_as_percent_of_the_mean_size": 5.6, "mean_absolute_difference_in_changes_between_members_as_percent_of_their_mean_size": 36.4}}}, {"quantity": "the gap in the hollow that is lower in r²SCAN+rVV10, in eV", "methods_and_checks": ["Plane-wave PAW DFT in VASP, for free-standing layers with static nuclei, each in its method's own structure. Any values in HSE06 or the RPA are instead single points on the r²SCAN+rVV10 structures. Each layer's type of structure is assumed, and it may never have been made in that form. r²SCAN+rVV10's steps are 10% off measured ones in bilayers and 20% in thicker stacks, for BN and dichalcogenides. It puts MoS₂'s above those of WS₂, MoSe₂ and WSe₂, where the one study of all four puts it lowest. Barriers, binding energies and gaps weren't checked against measurements, and the one wall's width that was is 51% too large. "], "members": [{"member": "GaSe", "r²SCAN+rVV10": 2.36, "LDA": 2.006, "HSE06": 2.789}, {"member": "HfSe₂", "r²SCAN+rVV10": 1.025, "LDA": 0.397, "HSE06": 1.381}, {"member": "MgBr₂", "r²SCAN+rVV10": 5.52, "LDA": 4.589, "HSE06": 5.916}, {"member": "SnSe₂", "r²SCAN+rVV10": 1.116, "LDA": 0.706, "HSE06": 1.488}, {"member": "ZrSe₂", "r²SCAN+rVV10": 0.872, "LDA": 0.308, "HSE06": 1.235}]}]}